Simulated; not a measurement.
{"formula": "GdMg", "space_group": "P4/mmm", "property": "plasma frequency and Fermi velocity", "method": {"name": "r²SCAN", "program": "The DFT code and BoltzTraP2 26.3.1", "known_error": "In our tests on 28 metals, its plasma frequencies missed the measured ones by 13% in the median and were mostly too high, most of all in the magnets Fe and FeSn, at 1.7 and 2.6 times the measured."}, "notes": ["BoltzTraP2 interpolated the bands from 180 irreducible k-points. The sums over the Fermi surface are at 300 K, without spin–orbit coupling. The plasma frequency is Drude's, unscreened. All electrons are taken to have one mean free path λ, which isn't calculated. Correlations that make electrons heavier are left out.", "These are the figures of the magnetic order that is given, and can change much with that order.", "The remaining notes are on the crystal's structure and ground state.", "r²SCAN can choose the wrong magnetic order in a metal."], "caution": "The crystal's structure or ground state is in some doubt; see the notes after the results.", "values": {"plasma_frequency_eV": 2.38, "rms_fermi_velocity_1e5_m_per_s": 2.99, "resistivity_times_mean_free_path_1e-16_ohm_m2": 27.5, "lowest_plasma_frequency_eV": 2.32, "highest_plasma_frequency_eV": 2.41, "resistivity_times_mean_free_path_along_best_axis_1e-16_ohm_m2": 26.5, "resistivity_times_mean_free_path_along_worst_axis_1e-16_ohm_m2": 28.1}, "structure": {"cell": {"a": 3.95, "c": 3.622}, "sites": [["Gd", "1a", 0, 0, 0], ["Mg", "1d", 0.5, 0.5, 0.5]], "relaxed_in": "r²SCAN", "starting_structure": "a measured one from the Crystallography Open Database"}, "ground_state": {"method": "r²SCAN", "program": "dft", "energy_above_hull_meV_per_atom": 0, "magnetic_order": "antiferromagnetic"}, "notes_on_the_results": {"notes": ["The plasma frequency is 2.41 eV in the ab plane and 2.32 along c, with a root mean square of 2.38.", "The resistivity times λ is 28.1 × 10⁻¹⁶ Ω m² in the ab plane and 26.5 along c, with a harmonic mean of 27.5.", "The remaining notes are on the crystal's structure and ground state.", "The crystal's relaxation began in space group Pm-3m with 2 atoms in the primitive cell, and didn't keep that symmetry.", "Learned potentials relaxed some other structures of this formula and put them higher, and DFT didn't calculate them, so one may still be lower.", "Against the structure on which the magnetic orders were first compared, the lowest one's relaxation strains the crystal by up to 5.7%."]}, "run_times": {"this_property": ["r²SCAN single point with band energies, 3 runs (4 atoms, 1,728 k-points, spin-polarised): from 9 s (bands at 80 k-points) to 14 s (bands at 320 k-points) on 16 vCPUs, summing to 34 s.", "BoltzTraP2, band interpolation and Boltzmann transport, 2 runs (4 atoms): 4 s (8 bands, 80 irreducible k-points) and 5 s (10 bands, 180 irreducible k-points) on 4 vCPUs (AMD EPYC).", "Together these used 9.7 vCPU-minutes."]}}